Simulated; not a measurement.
{"formula": "K4CdV5O15Cl", "space_group": "P4", "property": "piezoelectric response", "method": {"name": "r²SCAN, from the Berry phases and stresses of strained cells, the Born charges and the vibrations at Γ, at 0 K", "program": "dft", "known_error": "In our tests of r²SCAN on three crystals like wurtzite, d₃₃ was 2 to 20% from the measured one, and a soft crystal's coefficients, or those whose electrons' and atoms' parts largely cancel, can be much further off."}, "notes": ["The coefficients are the independent ones of one domain, in Voigt's notation, with x along a and y in the plane of a and b. e is for a held strain, and d for a free crystal. Both change sign in the inverted crystal.", "The remaining notes are on the crystal's structure and ground state.", "In our tests on thirteen oxides of pentavalent V, the gap in r²SCAN was from 13% narrower than the measured one to 30% wider, and more often wider."], "caution": "Some of these results are doubtful; see the notes after them.", "values": {"largest_longitudinal_e_C_per_m2": 0.54, "largest_longitudinal_d_pC_per_N": 15.4, "largest_shear_d_pC_per_N": null, "size_of_hydrostatic_d_pC_per_N": 13.7, "largest_longitudinal_g_mV_m_per_N": 217, "largest_thickness_coupling_k2_percent": 11.0, "largest_shear_thickness_coupling_k2_percent": 3.8, "largest_clamped_film_e31f_C_per_m2": null, "largest_harvesting_figure_GPa": null, "e_C_per_m2": {"e14": 0.15, "e15": 0.29, "e31": 0.18, "e33": 0.54}, "d_pC_per_N": null, "elastic_constants_GPa": {"C11": 99.5, "C12": 43.1, "C13": 19.7, "C33": 37.0, "C44": 13.7, "C66": 29.0, "C16": 2.5}}, "structure": {"cell": {"a": 9.086, "c": 5.341}, "sites": [["K", "4d", 0.1647, 0.3258, 0], ["Cd", "1a", 0, 0, 0.4142], ["V", "1b", 0.5, 0.5, 0.4506], ["V", "4d", 0.1441, 0.6158, 0.4774], ["O", "1b", 0.5, 0.5, 0.7472], ["O", "2c", 0, 0.5, 0.3564], ["O", "4d", 0.1239, 0.7879, 0.3736], ["O", "4d", 0.1435, 0.6124, 0.7836], ["O", "4d", 0.3074, 0.543, 0.3558], ["Cl", "1a", 0, 0, 0.899]], "relaxed_in": "r²SCAN", "starting_structure": "a measured one from the Crystallography Open Database"}, "ground_state": {"method": "r²SCAN", "program": "dft", "energy_above_hull_meV_per_atom": 0, "magnetic_order": "none"}, "notes_on_the_results": {"notes": ["Strain coefficients, for a free crystal, as calculated but too unsure to count: d₁₄ = 10.8, d₁₅ = 21.0, d₃₁ = −0.9 and d₃₃ = 15.4 pC/N.", "The longitudinal e is largest in size along c, at +0.54 C/m². Of that, −0.35 comes from the electrons with the atoms held, and +0.89 from the atoms' shifts.", "A plate's most nearly longitudinal thickness vibration has a coupling k² of up to 11.0%, with the plate's normal along c. Along it, the static permittivity with the cell held is 7.1, and the stiffness against stretching is 37 GPa. A shear thickness vibration's k² is up to 3.8%, with the normal along (x, y, z) = (−0.15, 0.69, 0.71). Its motion is along (x, y, z) = (−0.07, −0.44, 0.90), with an e of 0.29 C/m² in size and a stiffness at zero field of 18.2 GPa. The static permittivity along that normal is 13.0.", "A clamped film's transverse coefficient e₃₁,f is too unsure to count as a result, since a small error in the forces would change it by more than a quarter.", "The strain coefficients d are too unsure to count one by one, since together they would change by more than a quarter with C₁₁, C₂₂, … C₆₆ each 1 GPa stiffer and the vibrations stiffer by their likely error. Most of that change comes from the vibrations, the lowest of which is at 36 cm⁻¹. So stiffened, the largest shear coefficient would be 14.6 pC/N. The largest longitudinal d is less sensitive, and is 15.4 pC/N in size, with the field along c. A plate's largest voltage coefficient g is less sensitive, and is 217 mV m/N in size, with the field along c. The hydrostatic coefficient, which is the polarisation that an equal pressure on all sides gives, is less sensitive, and is 13.7 pC/N in size. For a field along the polar axis, in whichever sense gives the larger result, the least of the three principal strain coefficients is −0.9 pC/N.", "Those oversensitive figures came out as follows: e₃₁,f 0.20 C/m², e₃₁,f²/ε 0.3 GPa and the largest shear coefficient 21.0 pC/N."]}, "run_times": {"this_property": ["r²SCAN DFPT Γ-point phonons, permittivity and Born charges with their ground state (26 atoms, 45 k-points, further k-points of its own for the field's response): 2.2 min on 16 vCPUs (Intel Xeon).", "r²SCAN single point with Berry-phase polarisation, 3 runs (26 atoms, 45 k-points): 32 to 46 s each on 4 vCPUs (Intel Xeon), summing to 2.0 min.", "r²SCAN single point with Berry-phase polarisation, 2 runs (26 atoms, 45 k-points): 16 to 21 s each on 16 vCPUs (Intel Xeon).", "Together these used 54 vCPU-minutes."]}}